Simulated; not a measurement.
{"formula": "V5Se2S6", "space_group": "C2/m", "property": "electric field gradients and quadrupole couplings", "method": {"name": "r²SCAN", "program": "dft", "known_error": "In our tests on 74 crystals, none a known magnet or with a U, 83 quadrupole couplings lay typically 10% from the measured ones, but small ones can be far off, and in four salts with nearly degenerate d orbitals Fe's Mössbauer splittings were mostly 1.6 to 3 times too large."}, "notes": ["The gradients are for atoms at rest. Vzz is the tensor's principal value of largest size. A coupling is the size of eQVzz/h, for the isotope's tabulated quadrupole moment Q (Stone, IAEA, INDC(NDS)-0833, 2021). A site's number counts its element's sites in the structure's order.", "The gradients are those of the magnetic state, whose order, uneven filling of the orbitals or slight distortion can give a site a gradient or an asymmetry that the structure's symmetry forbids. Where it makes a site's atoms differ, the largest is given. An NQR line leaves out the hyperfine field of that order, which would split it.", "The remaining notes are on the crystal's structure and ground state.", "r²SCAN can choose the wrong magnetic order, or give one to a crystal that really has none."], "caution": "Some of these results are doubtful; see the notes after them.", "values": {"sites": {"V1": {"Vzz_1e21_V_per_m2": 3.08, "asymmetry": 0.31, "Vzz_axis": "at 56° to its shortest bond (to S)", "isotope": "51V", "quadrupole_coupling_size_MHz": 3.87, "highest_NQR_line_MHz": 0.821}, "V2": {"Vzz_1e21_V_per_m2": -2.36, "asymmetry": 0.95, "Vzz_axis": "at 56° to its shortest bond (to S)", "isotope": "51V", "quadrupole_coupling_size_MHz": 2.97, "highest_NQR_line_MHz": 0.574}, "V3": {"Vzz_1e21_V_per_m2": 2.49, "asymmetry": 0.31, "Vzz_axis": "at 23° to its shortest bond (to S)", "isotope": "51V", "quadrupole_coupling_size_MHz": 3.14, "highest_NQR_line_MHz": 0.665}, "Se": {"Vzz_1e21_V_per_m2": 3.09, "asymmetry": 0.41}, "S1": {"Vzz_1e21_V_per_m2": -3.58, "asymmetry": 0.41, "isotope": "33S", "quadrupole_coupling_size_MHz": 6.0, "highest_NQR_line_MHz": 3.09}, "S2": {"Vzz_1e21_V_per_m2": 2.62, "asymmetry": 0.46, "isotope": "33S", "quadrupole_coupling_size_MHz": 4.4, "highest_NQR_line_MHz": 2.28}}}, "structure": {"cell": {"a": 11.406, "b": 7.019, "c": 8.175, "beta": 133.5}, "sites": [["V", "2a", 0, 0, 0], ["V", "4h", 0, 0.2106, 0.5], ["V", "4i", 0.2427, 0, 0.955], ["Se", "4i", 0.3055, 0, 0.3294], ["S", "4i", 0.2112, 0, 0.6461], ["S", "8j", 0.0513, 0.2419, 0.8401]], "relaxed_in": "r²SCAN", "starting_structure": "a calculated one, made by putting other elements into a structure from the Materials Project or the Crystallography Open Database and relaxing it with the learned potential PET-OMat"}, "ground_state": {"method": "r²SCAN", "program": "dft", "energy_above_hull_meV_per_atom": 5, "magnetic_order": "ferromagnetic"}, "notes_on_the_results": {"notes": ["By Löwdin's projections, V1's d orbitals hold 3.68 electrons, and dxy + dx²−y² − (dxz + dyz)/2 − dz² is +0.24, with z along the axis of Vzz; V2's d orbitals hold 3.72 electrons, and dxy + dx²−y² − (dxz + dyz)/2 − dz² is −0.11, with z along the axis of Vzz; V3's d orbitals hold 3.70 electrons, and dxy + dx²−y² − (dxz + dyz)/2 − dz² is +0.18, with z along the axis of Vzz. These counts move charge from anions to cations, so they compare only between sites with like neighbours, and to about 0.03 electron. A positive imbalance makes Vzz more positive, but uneven p orbitals, which aren't counted, often outweigh it.", "Where the asymmetry is near 1, Vzz's sign and axis say little.", "The remaining notes are on the crystal's structure and ground state.", "Calculated moments can open a gap as narrow as this crystal's in one that is really a metal, as r²SCAN's do in TaSe₂, though a real gap may also be wider."]}, "run_times": {"this_property": ["r²SCAN single point with electric field gradients (13 atoms, 180 k-points, spin-polarised): 20 s on 16 vCPUs (AMD EPYC).", "r²SCAN single point (13 atoms, 180 k-points, spin-polarised): 24 s on 16 vCPUs (AMD EPYC).", "Together these used 12 vCPU-minutes."]}}